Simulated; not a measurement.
{"formula": "Rb2TeCl6", "space_group": "Fm-3m", "property": "relaxed structure and formation energy", "method": {"name": "r²SCAN+rVV10", "program": "dft", "known_error": "On compounds with a large volume per atom in our tests, it missed measured formation enthalpies by 0.06 eV per atom and volumes by 1.7% on average. Its competing phases and elements may have used one too. Put on one zero, their energies agreed within 0.13 meV per atom in nine of ten, but about one magnetic run in fifty ended in another state."}, "notes": ["A learned potential took the relaxation's first steps, and DFT finished it. No distortion of lower symmetry was looked for, except any that an order of spins or orbitals brings, so the crystal may be unstable against one.", "The values with spin–orbit coupling rest on a further run, with no atom moved. All the others leave it out.", "The hull is built from a list of measured and predicted phases of these elements, in the same method. Most of those were relaxed by a learned potential and then loosely by DFT, which in a few left the potential's cell as it was.", "The formation energy is relative to bcc Rb, trigonal Te and Cl₂ molecules.", "The gap of a halide in r²SCAN+rVV10 is typically 25 to 35% too narrow, by our tests.", "With spin–orbit coupling a gap in r²SCAN+rVV10 is usually too narrow, so it needn't be nearer the real one than the gap without."], "structure": {"cell": {"a": 10.145}, "sites": [["Rb", "8c", 0.25, 0.25, 0.25], ["Te", "4a", 0, 0, 0], ["Cl", "24e", 0.2507, 0, 0]], "relaxed_in": "r²SCAN+rVV10", "before_relaxation": {"source": "a measured one from the Crystallography Open Database", "space_group": "Fm-3m", "cell": {"a": 10.233}, "sites": [["Rb", "8c", 0.25, 0.25, 0.25], ["Te", "4a", 0, 0, 0], ["Cl", "24e", 0.245, 0, 0]]}}, "values": {"formation_energy_eV_per_atom": -1.558, "energy_above_hull_meV_per_atom": 0, "cohesive_energy_eV_per_atom": 2.9, "band_gap_eV": 2.65, "gap_is_direct": false, "least_direct_gap_eV": 2.92, "density_g_per_cm3": 3.25, "volume_Å3_per_atom": 29.0, "magnetic_order": "none", "formation_energy_with_spin_orbit_eV_per_atom": -1.551, "band_gap_with_spin_orbit_eV": 2.55, "least_direct_gap_with_spin_orbit_eV": 2.82, "dimensions_of_bonding": 3, "is_polar": false, "nearest_neighbours_Å": {"Te–Cl": 2.54, "Rb–Cl": 3.59}, "neighbours": {"Rb": "12 Cl at 3.59 Å [RbCl₁₂ cuboctahedron]", "Te": "6 Cl at 2.54 Å [TeCl₆ octahedron]", "Cl": "1 Te at 2.54 Å and 4 Rb at 3.59 Å"}, "lowest_mixture_of_other_formulas": [{"formula": "Rb3TeCl7", "space_group": "Cm", "share_of_atoms": 0.815, "formation_energy_eV_per_atom": -1.623, "structure_is_from": "Alexandria"}, {"formula": "TeCl4", "space_group": "C2/c", "share_of_atoms": 0.185, "formation_energy_eV_per_atom": -0.803, "structure_is_from": "the Materials Project"}], "energy_above_that_mixture_meV_per_atom": -87}, "measured": ["Measured at an unlisted temperature: a = 10.233 Å (Zeitschrift für Kristallographie 90, 341, 1935; COD 1010190). Cells that old were often given in kX units, and so may be 0.2% too short. The relaxed volume is 2.6% smaller. In the measured cell, the relaxed fractional coordinates put every atom within 0.06 Å of its measured place.", "The measured enthalpy of formation is −1.418 eV per atom, at 298 K, by solution calorimetry, taken here to be of the form with space group Fm-3m (Webster and Collins, Journal of the Chemical Society, Dalton Transactions, 1973).", "The measured optical gap is 2.38 eV, the onset of absorption, at 300 K, by diffuse reflectance, on precipitated crystals, taken here to be of the form with space group Fm-3m (Sedakova et al., 2020).", "The measured highest Raman-active phonon that isn't an LO mode is 300 cm⁻¹, by Raman scattering (Abriel and Ehrhardt, Zeitschrift für Naturforschung B, 1988).", "The measured refractive index is 1.867, on a powder (Swanson et al., NBS Circular 539, 1959).", "The measured quadrupole coupling of its Cl atoms is 30.3 MHz, for ³⁵Cl, by solid-state NMR, on a powder (Terskikh et al., Journal of Structural Chemistry, 2016).", "A measured enthalpy of formation is usually for about 298 K, and from the elements in their standard states. It includes zero-point motion and the heat that the compound and its elements take up from 0 K, which a calculated formation energy leaves out.", "Measured: density 3.146 g/cm³.", "Measured: density 3.15 g/cm³ (K2PtCl6 type, 298 K, pycnometry).", "Measured: formation enthalpy -1237 kJ/mol (single crystal, 298 K).", "Measured: volume 29.66 Å³/atom (diffraction)."], "notes_on_the_results": {"notes": ["Only estimates put some other structures of this formula higher, so one may still be lower. They rest on stored DFT results in the DFT code's r²SCAN, shifted by a fit to the scale of the DFT code's r²SCAN+rVV10. Only the shift depends on structures that a learned potential relaxed. The nearest are in space groups I4/m and P4/mnc, and are estimated to lie about 5 and 5 meV per atom higher.", "The relaxed crystal is itself among the listed phases, one from the Materials Project, and the Materials Project or the COD lists a sample in its space group.", "No moments survive from a start with parallel spins.", "The band gap is indirect, from W to L. The least direct gap lies at L."]}, "run_times": {"relaxation_and_ground_state": ["r²SCAN+rVV10 single point, 3 runs (9 atoms): from 5 s (3×3×3 k-mesh) to 7 s (6×6×6 k-mesh) on 4 vCPUs (AMD EPYC), summing to 19 s.", "r²SCAN+rVV10 relaxation (9 atoms, 4×4×4 k-mesh, 5 steps): 12 s on 4 vCPUs (AMD EPYC).", "r²SCAN+rVV10 single point with band energies, 2 runs (9 atoms, 4×4×4 k-mesh): 8 s (bands at 13 k-points) and 10 s (bands at 21 k-points) on 4 vCPUs (AMD EPYC).", "r²SCAN+rVV10+SOC single point with band energies, 2 runs (9 atoms, 3×3×3 k-mesh): 5 s (bands at 10 k-points) and 6 s (with a search for the band edges over many further k-points) on 16 vCPUs (AMD EPYC).", "Together these used 6.2 vCPU-minutes."]}}